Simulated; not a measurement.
{"formula": "BaSnGe", "space_group": "P6_3/mmc", "property": "electric field gradients and quadrupole couplings", "method": {"name": "r²SCAN", "program": "dft", "known_error": "In our tests on 74 crystals, 83 quadrupole couplings of various elements lay typically 10% from the measured ones, and within 25% four times in five, though small ones can be far off."}, "notes": ["The gradients are for atoms at rest. Vzz is the tensor's principal value of largest size. A coupling is the size of eQVzz/h, for the isotope's tabulated quadrupole moment Q (Stone, IAEA, INDC(NDS)-0833, 2021). A site's number counts its element's sites in the structure's order.", "Spin–orbit coupling is left out, which can move the gradients at and beside Sn. In our tests it moved some heavy elements' by next to nothing, and Bi's in Bi₂Se₃ by over half."], "caution": "Some of these results are doubtful; see the notes after them.", "values": {"sites": {"Ba1": {"Vzz_1e21_V_per_m2": 1.94, "asymmetry": 0.0, "Vzz_axis": "along c", "isotope": "137Ba", "quadrupole_coupling_size_MHz": 11.1, "highest_NQR_line_MHz": 5.53}, "Ba2": {"Vzz_1e21_V_per_m2": -1.46, "asymmetry": 0.0, "Vzz_axis": "along c", "isotope": "137Ba", "quadrupole_coupling_size_MHz": 8.34, "highest_NQR_line_MHz": 4.17}, "Sn": {"Vzz_1e21_V_per_m2": -11.5, "asymmetry": 0.0}, "Ge": {"Vzz_1e21_V_per_m2": -4.27, "asymmetry": 0.0, "isotope": "73Ge", "quadrupole_coupling_size_MHz": 20.2, "highest_NQR_line_MHz": 3.37}}}, "structure": {"cell": {"a": 4.454, "c": 22.261}, "sites": [["Ba", "2a", 0, 0, 0], ["Ba", "2b", 0, 0, 0.25], ["Sn", "4f", "1/3", "2/3", 0.1424], ["Ge", "4f", "1/3", "2/3", 0.5952]], "relaxed_in": "r²SCAN", "starting_structure": "a calculated one from the Alexandria database"}, "ground_state": {"method": "r²SCAN", "program": "dft", "energy_above_hull_meV_per_atom": 33, "magnetic_order": "none"}, "notes_on_the_results": {"notes": ["At Sn and Ge, a coarser mesh of k-points may change the gradient by up to a quarter, or by 0.04 × 10²¹ V/m² where it is small.", "The remaining notes are on the crystal's structure and ground state.", "Another structure of this formula, one from Alexandria in space group P3m1, lies 21 meV per atom below the crystal."]}, "run_times": {"this_property": ["r²SCAN single point with electric field gradients (12 atoms, 588 k-points): 11 s on 16 vCPUs (AMD EPYC).", "r²SCAN single point with electric field gradients (12 atoms, 363 k-points): 24 s on 4 vCPUs (AMD EPYC).", "Together these used 4.5 vCPU-minutes."]}}